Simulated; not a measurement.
{"formula": "Mg6Sn2Si", "space_group": "Immm", "property": "Mössbauer parameters", "of": {"nucleus": "119Sn"}, "method": {"name": "r²SCAN", "program": "dft", "known_error": "In our tests its isomer shifts missed 27 measured ones by 0.12 mm/s on average, and its splittings were typically a quarter off, and too large for tin(II)."}, "notes": ["The parameters are for atoms at rest. Velocities are for the γ ray of 23.87 keV. The splitting has the sign of eQVzz, for the excited level's tabulated quadrupole moment Q of −132 mb (Stone, IAEA, INDC(NDS)-0833, 2021).", "The isomer shift is against CaSnO₃ or SnO₂, from the density at the nucleus by a straight line that is fitted to the measured shifts of 27 sites. How well it ranks similar crystals hasn't been tested.", "Spin–orbit coupling is left out, which can move the gradients at and beside Sn. In our tests it moved some heavy elements' by next to nothing, and Bi's in Bi₂Se₃ by over half."], "caution": "The crystal's structure or ground state is in some doubt; see the notes after the results.", "structure": {"cell": {"a": 4.684, "b": 6.629, "c": 14.027}, "sites": [["Mg", "4g", 0, 0.2629, 0], ["Mg", "8l", 0, 0.2428, 0.3399], ["Sn", "4i", 0, 0, 0.1662], ["Si", "2c", 0.5, 0.5, 0]], "relaxed_in": "r²SCAN", "starting_structure": "a calculated one from the Materials Project"}, "values": {"sites": {"Sn": {"isomer_shift_mm_per_s": 1.71, "quadrupole_splitting_mm_per_s": 0.16, "Vzz_1e21_V_per_m2": -1.91, "asymmetry": 0.12, "Vzz_axis": "along a"}}}, "ground_state": {"method": "r²SCAN", "program": "dft", "energy_above_hull_meV_per_atom": 11, "magnetic_order": "none"}, "notes_on_the_results": {"notes": ["By Löwdin's projections, Sn's valence shell holds 1.69 s and 4.71 p electrons, of which the p orbital along the axis of Vzz holds 1.58 electrons, and the two across it 1.56 each on average. These counts move charge from anions to cations, so they compare only between sites with like neighbours, and to about 0.03 electron. In our tests an imbalance of under 0.2 electron followed the gradient poorly. In a few test crystals an s electron was worth about +3.6 mm/s of shift, and a p electron −0.4.", "The remaining notes are on the crystal's structure and ground state.", "In r²SCAN, a gap as narrow as this crystal's is often half the real one, or less."]}, "run_times": {"this_property": ["r²SCAN single point with electric field gradients (9 atoms, 200 k-points): 10 s on 4 vCPUs (AMD EPYC).", "r²SCAN single point (9 atoms, 200 k-points): 13 s on 4 vCPUs (AMD EPYC).", "Together these used 92 vCPU-seconds."]}}